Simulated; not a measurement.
{"formula": "Zr3Sn2Se8", "space_group": "C2/m", "property": "point defect", "of": {"defect": "interstitial Zr"}, "method": {"name": "r²SCAN+rVV10 supercell at one k-point, searched from several starting structures in PBEsol, corrected for its size, and set against HSE06's band edges", "program": "VASP 6.6.1, with our DFT code for the band edges and the permittivity, and pydefect 0.10.1 for the correction"}, "notes": ["Charges from +4 to +2 were calculated, in a supercell of 52 atoms whose images lie 10.2 Å apart. There, at one mean-value k-point, away from Γ, VASP relaxed nine defect structures with PBEsol, and then, with r²SCAN+rVV10, the best at each charge that the defect held. A relaxation stops, often at its first step in the second functional, once it is predicted to gain under 4 meV more in the first or 8 meV in the second, and that gain is counted. One that runs out of steps may have up to 50 meV left. The size correction (after Kumagai and Oba) uses a static permittivity of 35 to 97 by axis.", "Only its likeliest places were calculated, so a lower one may have been missed. Only the nearest neighbours are listed, so longer bonds may be left out."], "caution": "Some of these results are doubtful; see the notes after them.", "values": {"host_band_gap_eV": 0.9, "stable_charges": [4, 3, 2, 1, 0], "further_charges_may_be_stable": true, "transition_levels": [{"charges": "+4/+3", "above_valence_band_eV": 0.86, "below_conduction_band_eV": 0.03, "kind": "shallow donor"}, {"charges": "+3/+2", "above_valence_band_eV": 0.88, "below_conduction_band_eV": 0.02, "kind": "shallow donor"}, {"charges": "+2/+1", "above_valence_band_eV": 0.89, "below_conduction_band_eV": 0.01, "kind": "shallow donor"}, {"charges": "+1/0", "above_valence_band_eV": 0.9, "below_conduction_band_eV": 0.0, "kind": "shallow donor"}], "formation_energy_with_fermi_level_at_valence_band_top_eV": {"+4": -2.04, "+3": -1.17, "+2": -0.29, "+1": 0.6, "0": 1.49}, "formation_energy_with_fermi_level_in_mid_gap_eV": -0.24, "growth_for_these_energies": {"favours_the_defect": "most", "chemical_potentials_from_elements_at_0_K_eV": {"Zr": -2.77}, "in_equilibrium_with": ["the phases into which the crystal would decompose, in its place", "elemental Sn", "solid ZrSe₂ from the Materials Project", "solid ZrSnSe₃ (structure by analogy)"]}, "opposite_growth": {"chemical_potentials_from_elements_at_0_K_eV": {"Zr": -3.98}, "in_equilibrium_with": ["the phases into which the crystal would decompose, in its place", "solid ZrSe₂ from the Materials Project", "solid ZrSnSe₃ (structure by analogy)", "solid SnSe₂ from the Materials Project"], "adds_to_formation_energy_eV": 1.21}}, "structure": {"cell": {"a": 14.494, "b": 7.68, "c": 6.749, "beta": 107.25}, "sites": [["Zr", "2a", 0, 0, 0], ["Zr", "4h", 0, 0.2623, 0.5], ["Sn", "4i", 0.2513, 0, 0.8341], ["Se", "4i", 0.1093, 0, 0.3982], ["Se", "4i", 0.3835, 0, 0.5614], ["Se", "8j", 0.1119, 0.2426, 0.9013]], "relaxed_in": "r²SCAN+rVV10", "starting_structure": "a calculated one from the Alexandria database"}, "ground_state": {"method": "r²SCAN+rVV10", "program": "our DFT code", "energy_above_hull_meV_per_atom": 82, "magnetic_order": "none"}, "notes_on_the_results": {"notes": ["Aligned by the mean electrostatic potential, HSE06's valence-band top lies 0.14 eV below r²SCAN+rVV10's, and its conduction-band bottom 0.17 eV above r²SCAN+rVV10's, whose gap is 0.59 eV with the supercell's settings. These values leave out spin–orbit coupling, which hardly changes the ground state's gap. Unless it is said below, a deep level stays put while those edges move, so its depth changes by that edge's shift.", "The level (+4/+3) is shallow: no deeper state of its electron was found by a search that began in PBEsol, and a hydrogen-like model with a calculated band mass of 0.4 free-electron masses binds it by roughly 0.034 eV. The level (+3/+2) is shallow: no deeper state of its electron was found by a search that began in PBEsol, and a hydrogen-like model with a calculated band mass of 0.4 free-electron masses binds it by roughly 0.019 eV. The level (+2/+1) is shallow: no supercell had that charge, and a hydrogen-like model with a calculated band mass of 0.4 free-electron masses binds it by under 0.01 eV. The level (+1/0) is shallow: no supercell had that charge, and a hydrogen-like model with a calculated band mass of 0.4 free-electron masses binds it by under 0.01 eV.", "At a charge of +4, it has 6 Se at 2.70 Å.", "These energies put the crystal 82 meV per atom above its competing phases of other formulas, so it is taken as level with them, which narrows the chemical potentials' range or fixes them. From its element at 0 K, whatever else that would form, it costs 2.77 eV less.", "Where Zr has a partly filled d or f shell, its levels are less sure, since r²SCAN misplaces such a shell. No run was made at a charge of +1 and 0, so a deeper state there isn't ruled out. No run was made at a negative charge, since the search stops where PBEsol shows no level of the defect's own for more electrons, so such a state isn't ruled out.", "These further numbers aren't settled. A state at a charge of +3 isn't counted, since some of the charge is in a band. If it is counted, then by r²SCAN+rVV10's own states, at +4, +3 and +2, (+4/+3) lies 0.03 eV below the conduction-band bottom. A carrier in a wide orbital is counted from its band edge there, and moves with it from r²SCAN to HSE06. The energy of so spread an electron depends on the cell. At its one k-point, the perfect crystal's lowest empty level lies 0.14 eV above the conduction-band bottom.", "With the Fermi level less than 0.51 eV above the valence-band top its energy is below zero, so it would form until it had pushed the Fermi level back. No growth is in equilibrium with so unstable a crystal. Its own atoms' chemical potentials are on average 0.08 eV higher than those that are used, and one element's may be many times that, which would shift the formation energies, but not the levels.", "The remaining notes are on the crystal's structure and ground state.", "At its size, the gap in r²SCAN+rVV10 is typically 20 to 40% too narrow, by our tests, and can be under half the real one."], "on_the_method": {"known_error": "This sort of defect wasn't checked systematically, but donors' levels deeper than 0.1 eV were 0.4 eV from measured ones on average, and anion vacancies' 0.6 eV; formation energies were 0.5 eV off for Schottky and Frenkel pairs, nearly all in halides, and a like calculation of neutral oxygen vacancies was 0.8 eV off."}}, "run_times": {"this_property": ["Our DFT code, r²SCAN single point, 2 runs (13 atoms): 13 s (30 k-points) and 20 s (120 k-points) on 4 vCPUs (Intel Xeon).", "Our DFT code, r²SCAN single point with band energies, 2 runs (13 atoms, 72 k-points): 12 s (bands at 37 k-points) and 16 s (bands at 117 k-points) on 16 vCPUs (AMD EPYC).", "Our DFT code, r²SCAN single point with band energies, 2 runs (13 atoms): 17 s (60 k-points, bands at 4 k-points) and 19 s (72 k-points, bands at 17 k-points) on 4 vCPUs.", "Our DFT code, HSE06 single point with band energies (13 atoms, 48 k-points, bands at 3 k-points): 7.1 min on 16 vCPUs (Intel Xeon).", "Our DFT code, r²SCAN DFPT Γ-point phonons, permittivity and Born charges with their ground state (13 atoms, 72 k-points, 252-point k-mesh for the density and further k-points of its own for the field's response): 5.4 min on 16 vCPUs (Intel Xeon).", "pydefect, finite-size charge corrections, 13 runs: 2 to 3 s each on 4 vCPUs (AMD EPYC), summing to 32 s.", "Its runs, timed or not, include those on the perfect crystal, and any on an element, but not those behind its hull of competing phases."]}}